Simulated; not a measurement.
{"series": "dissociative adsorption, as the crystal changes (reaction: PH₂C(CH₃)₃(g) → PHC(CH₃)₃* + H*; face: (001)-β2(2×4); cover of the other sites: none; at the two atoms of one dimer (bare As and bare As))", "what_changes": "the crystal", "about": "These values are gathered from the members' own records, and the series may have further members that aren't given here. A pair of members is compared in the methods that have both. The methods disagree on it if two put it in opposite orders, each by more than any stated margin, and it's otherwise too close to tell if one is within that margin. Signs are counted likewise. A percentage is null where the mean size is within the margin. Agreement between methods doesn't show that they're right.", "quantities": [{"quantity": "the barrier from the lowest earlier minimum on the surface to the saddle, in eV"}, {"quantity": "the largest rise on the whole way from the reactants to the products, any desorption included, in eV"}, {"quantity": "the saddle's energy from the gas, in eV"}, {"quantity": "the adsorption energy, in eV", "methods_and_checks": ["Plane-wave PAW DFT on slabs in the DFT code, with no zero-point terms. A learned potential proposed the structures, r²SCAN+rVV10 converged them, and any other method is a single point on those. This sort of step missed our check against measurements. Against 3 measured activation energies of hydrides' and HCl's sticking on Si(001) and Ge(001), with zero-point terms added and the lowest of our mechanisms for each, r²SCAN+rVV10 was off by 0.33 eV on average (98% of their mean size), and too low in each. On the same structures the error was 0.26 eV (77%) in HSE06-D3(BJ), 0.21 eV (62%) in rev-vdW-DF2, 0.19 eV (57%) in RPBE. An apparent activation energy of sticking is only a rough measure of the saddle's energy from the gas. RPBE has no dispersion term, so can put a state that dispersion binds, as it does a large adsorbed molecule, far too high. The methods' agreement is therefore also counted without it."], "members": [{"member": "GaAs", "note": "Its own record lists a doubt. ", "r²SCAN+rVV10": -1.38, "HSE06-D3(BJ)": -1.6, "rev-vdW-DF2": -1.14, "RPBE": -0.29, "ωB97M-V": -1.39}, {"member": "InAs", "note": "Its own record lists a doubt. ", "r²SCAN+rVV10": -1.16, "HSE06-D3(BJ)": -1.37, "rev-vdW-DF2": -0.96, "RPBE": -0.2}], "agreement": {"margin": 0.03, "all methods but RPBE": {"on_each_member's_sign": {"agree": 2, "disagree": 0}, "on_each_pair's_order": {"agree": 1, "disagree": 0}}, "all methods": {"on_each_member's_sign": {"agree": 2, "disagree": 0}, "on_each_pair's_order": {"agree": 1, "disagree": 0}}, "HSE06-D3(BJ) against r²SCAN+rVV10": {"on_each_member's_sign": {"agree": 2, "disagree": 0}, "on_each_pair's_order": {"agree": 1, "disagree": 0}, "mean_difference": -0.215, "mean_absolute_difference_as_percent_of_the_mean_size": 16.9, "mean_absolute_difference_in_changes_between_members_as_percent_of_their_mean_size": 4.5}, "rev-vdW-DF2 against r²SCAN+rVV10": {"on_each_member's_sign": {"agree": 2, "disagree": 0}, "on_each_pair's_order": {"agree": 1, "disagree": 0}, "mean_difference": 0.22, "mean_absolute_difference_as_percent_of_the_mean_size": 17.3, "mean_absolute_difference_in_changes_between_members_as_percent_of_their_mean_size": 18.2}, "RPBE against r²SCAN+rVV10": {"on_each_member's_sign": {"agree": 2, "disagree": 0}, "on_each_pair's_order": {"agree": 1, "disagree": 0}, "mean_difference": 1.02, "mean_absolute_difference_as_percent_of_the_mean_size": 80.7, "mean_absolute_difference_in_changes_between_members_as_percent_of_their_mean_size": 59.1}}}, {"quantity": "the reaction energy, in eV", "methods_and_checks": ["Plane-wave PAW DFT on slabs in the DFT code, with no zero-point terms. A learned potential proposed the structures, r²SCAN+rVV10 converged them, and any other method is a single point on those. This sort of step missed our check against measurements. Against 3 measured activation energies of hydrides' and HCl's sticking on Si(001) and Ge(001), with zero-point terms added and the lowest of our mechanisms for each, r²SCAN+rVV10 was off by 0.33 eV on average (98% of their mean size), and too low in each. On the same structures the error was 0.26 eV (77%) in HSE06-D3(BJ), 0.21 eV (62%) in rev-vdW-DF2, 0.19 eV (57%) in RPBE. An apparent activation energy of sticking is only a rough measure of the saddle's energy from the gas. RPBE has no dispersion term, so can put a state that dispersion binds, as it does a large adsorbed molecule, far too high. The methods' agreement is therefore also counted without it."], "members": [{"member": "GaAs", "note": "Its own record lists a doubt. ", "r²SCAN+rVV10": -0.64, "HSE06-D3(BJ)": -0.86, "rev-vdW-DF2": -0.47, "RPBE": 0.41, "ωB97M-V": -0.74}, {"member": "InAs", "note": "Its own record lists a doubt. ", "r²SCAN+rVV10": -0.78, "HSE06-D3(BJ)": -1.01, "rev-vdW-DF2": -0.59, "RPBE": 0.25}], "agreement": {"margin": 0.03, "all methods but RPBE": {"on_each_member's_sign": {"agree": 2, "disagree": 0}, "on_each_pair's_order": {"agree": 1, "disagree": 0}}, "all methods": {"on_each_member's_sign": {"agree": 0, "disagree": 2}, "on_each_pair's_order": {"agree": 1, "disagree": 0}}, "HSE06-D3(BJ) against r²SCAN+rVV10": {"on_each_member's_sign": {"agree": 2, "disagree": 0}, "on_each_pair's_order": {"agree": 1, "disagree": 0}, "mean_difference": -0.225, "mean_absolute_difference_as_percent_of_the_mean_size": 31.7, "mean_absolute_difference_in_changes_between_members_as_percent_of_their_mean_size": 7.1}, "rev-vdW-DF2 against r²SCAN+rVV10": {"on_each_member's_sign": {"agree": 2, "disagree": 0}, "on_each_pair's_order": {"agree": 1, "disagree": 0}, "mean_difference": 0.18, "mean_absolute_difference_as_percent_of_the_mean_size": 25.4, "mean_absolute_difference_in_changes_between_members_as_percent_of_their_mean_size": 14.3}, "RPBE against r²SCAN+rVV10": {"on_each_member's_sign": {"agree": 0, "disagree": 2}, "on_each_pair's_order": {"agree": 1, "disagree": 0}, "mean_difference": 1.04, "mean_absolute_difference_as_percent_of_the_mean_size": 146.5, "mean_absolute_difference_in_changes_between_members_as_percent_of_their_mean_size": 14.3}}}]}